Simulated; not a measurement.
{"formula": "Ba5Pt2Au2", "space_group": "Cmce", "property": "plasma frequency and Fermi velocity", "method": {"name": "r²SCAN", "program": "The DFT code and BoltzTraP2 26.3.1", "known_error": "In our tests on 28 metals, its plasma frequencies missed the measured ones by 13% in the median and were mostly too high, most of all in the magnets Fe and FeSn, at 1.7 and 2.6 times the measured."}, "notes": ["BoltzTraP2 interpolated the bands from 2987 irreducible k-points. The sums over the Fermi surface are at 300 K, without spin–orbit coupling. The plasma frequency is Drude's, unscreened. All electrons are taken to have one mean free path λ, which isn't calculated. Correlations that make electrons heavier are left out."], "structure": {"cell": {"a": 16.552, "b": 8.58, "c": 8.549}, "sites": [["Ba", "4a", 0, 0, 0], ["Ba", "16g", 0.132, 0.1671, 0.3363], ["Pt", "8f", 0, 0.1249, 0.6235], ["Au", "8d", 0.2018, 0, 0]], "relaxed_in": "r²SCAN", "starting_structure": "a calculated one from the Alexandria database"}, "values": {"plasma_frequency_eV": 1.57, "rms_fermi_velocity_1e5_m_per_s": 2.73, "resistivity_times_mean_free_path_1e-16_ohm_m2": 58.7, "lowest_plasma_frequency_eV": 1.34, "highest_plasma_frequency_eV": 1.69, "resistivity_times_mean_free_path_along_best_axis_1e-16_ohm_m2": 52.3, "resistivity_times_mean_free_path_along_worst_axis_1e-16_ohm_m2": 74.7}, "ground_state": {"method": "r²SCAN", "program": "dft", "energy_above_hull_meV_per_atom": 14, "magnetic_order": "none"}, "notes_on_the_results": {"notes": ["The plasma frequency is 1.69 eV along a, 1.64 along c and 1.34 along b, with a root mean square of 1.57. On their own k-mesh, these sums have 0.42 states per eV and atom at the Fermi level.", "The resistivity times λ is 52.3 × 10⁻¹⁶ Ω m² along c, 53.8 along a and 74.7 along b, with a harmonic mean of 58.7."]}, "run_times": {"this_property": ["r²SCAN single point with band energies, 15 runs (18 atoms, 90 k-points): from 25 s (bands at 32 k-points) to 90 s (bands at 747 k-points) on 16 vCPUs, summing to 16 min.", "BoltzTraP2, band interpolation and Boltzmann transport, 6 runs (18 atoms, 9 bands): from 3 s (32 irreducible k-points) to 62 s (2,987 irreducible k-points) on 4 vCPUs (AMD EPYC), summing to 82 s.", "Together these used 4.2 vCPU-hours."]}}